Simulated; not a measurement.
{"formula": "CsZr2(AsO4)3", "space_group": "R-3c", "property": "electric field gradients and quadrupole couplings", "method": {"name": "r²SCAN", "program": "dft", "known_error": "In our tests on 74 crystals, 83 quadrupole couplings of various elements lay typically 10% from the measured ones, and within 25% four times in five, though small ones can be far off."}, "notes": ["The gradients are for atoms at rest. Vzz is the tensor's principal value of largest size. A coupling is the size of eQVzz/h, for the isotope's tabulated quadrupole moment Q (Stone, IAEA, INDC(NDS)-0833, 2021). A site's number counts its element's sites in the structure's order.", "The remaining notes are on the crystal's structure and ground state.", "The gap in r²SCAN is typically 20 to 30% too narrow, by our tests."], "structure": {"cell": {"a": 8.919, "c": 25.865}, "sites": [["Cs", "6b", 0, 0, 0], ["Zr", "12c", 0, 0, 0.1513], ["As", "18e", 0.2765, 0, 0.25], ["O", "36f", 0.0314, 0.1998, 0.8966], ["O", "36f", 0.0738, 0.2135, 0.1997]], "relaxed_in": "r²SCAN", "starting_structure": "a calculated one from the Materials Cloud three-dimensional crystals database, as copied in the data set Massive Atomic Diversity"}, "values": {"sites": {"Cs": {"Vzz_1e21_V_per_m2": -11.3, "asymmetry": 0.0, "isotope": "133Cs", "quadrupole_coupling_size_MHz": 0.937, "highest_NQR_line_MHz": 0.201}, "Zr": {"Vzz_1e21_V_per_m2": -2.67, "asymmetry": 0.0, "isotope": "91Zr", "quadrupole_coupling_size_MHz": 11.3, "highest_NQR_line_MHz": 3.4}, "As": {"Vzz_1e21_V_per_m2": -1.93, "asymmetry": 0.2, "Vzz_axis": "at 37° to its shortest bond (to O)", "isotope": "75As", "quadrupole_coupling_size_MHz": 14.5, "highest_NQR_line_MHz": 7.29}, "O1": {"Vzz_1e21_V_per_m2": 12.8, "asymmetry": 0.06, "isotope": "17O", "quadrupole_coupling_size_MHz": 7.9, "highest_NQR_line_MHz": 2.37}, "O2": {"Vzz_1e21_V_per_m2": 12.9, "asymmetry": 0.06, "isotope": "17O", "quadrupole_coupling_size_MHz": 8.0, "highest_NQR_line_MHz": 2.4}}}, "ground_state": {"method": "r²SCAN", "program": "dft", "energy_above_hull_meV_per_atom": 0, "magnetic_order": "none"}, "notes_on_the_results": {"notes": ["By Löwdin's projections, As's p orbital along the axis of Vzz holds 0.65 electrons, and the two across it 0.65 each on average. These counts move charge from anions to cations, so they compare only between sites with like neighbours, and to about 0.03 electron. In our tests an imbalance of under 0.2 electron followed the gradient poorly."]}, "run_times": {"this_property": ["r²SCAN single point with electric field gradients (36 atoms, 108 k-points): 10 s on 16 vCPUs (AMD EPYC).", "r²SCAN single point (36 atoms, 108 k-points): 19 s on 16 vCPUs (AMD EPYC).", "Together these used 7.7 vCPU-minutes."]}}